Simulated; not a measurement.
{"formula": "Cr2Ni9Al", "space_group": "P4/mmm", "property": "magnetocrystalline anisotropy and orbital moments", "method": {"name": "r²SCAN with spin–orbit coupling, in the projected form, by second variation, summed by tetrahedra", "program": "dft", "known_error": "On 20 ferromagnetic metals in our tests, given their measured structures and orders, it had the measured easy direction for 16 and the anisotropy constant within a factor of two for 10, but another order can reverse its sign. r²SCAN has no unique form for spins that can tilt. On 60 random magnets with small cells, in the DFT code but with smearing, older PAW data and coarser k-meshes, the spin–orbit part in its multicollinear form, which we trust less, differed from the projected form's by a median of 21%, and had the other sign for 6. In the projected form, second variation came within 10% of self-consistent runs for 56 of the 58 of those that had both."}, "notes": ["The anisotropy field is 2K/M, the magnetic hardness is √(K/μ₀M²), and the bound on the energy product is for a coercivity as large as that field.", "The anisotropy is for 0 K, and includes the dipolar energy. We haven't tested the orbital moments against measurements.", "An element's sites are numbered as they come in the structure.", "The remaining notes are on the crystal's structure and ground state.", "r²SCAN puts the magnetic metals Cr, Fe and Co too low in energy beside many of their compounds, so one that has been made can seem unstable, most of all where that element is among its competing phases.", "r²SCAN can give a metal moments that are too large, or that the real one lacks, and can choose the wrong order."], "structure": {"cell": {"a": 3.52, "c": 10.617}, "sites": [["Cr", "2g", 0, 0, 0.3329], ["Ni", "1c", 0.5, 0.5, 0], ["Ni", "2e", 0, 0.5, 0.5], ["Ni", "2h", 0.5, 0.5, 0.332], ["Ni", "4i", 0, 0.5, 0.1665], ["Al", "1a", 0, 0, 0]], "relaxed_in": "r²SCAN", "starting_structure": "a calculated one from the Alexandria database"}, "values": {"anisotropy_constant_MJ_per_m3": 0.34, "anisotropy_energy_meV_per_magnetic_atom": 0.14, "easy_axis": "c", "direction_is_clear_of_the_k_point_error": true, "anisotropy_field_T": 2.7, "magnetic_hardness_parameter": 2.09, "bound_on_the_energy_product_kJ_per_m3": 19, "spin_magnetisation_T": 0.31, "orbital_moments_μB": {"spins along c": {"Cr": 0.004, "Ni1": 0.013, "Ni2": 0.031, "Ni3": 0.022, "Ni4": 0.025}, "spins along a": {"Cr": 0.003, "Ni1": 0.021, "Ni2": 0.027, "Ni3": 0.019, "Ni4": 0.021}}}, "ground_state": {"method": "r²SCAN", "program": "dft", "energy_above_hull_meV_per_atom": 16, "magnetic_order": "ferrimagnetic"}, "notes_on_the_results": {"notes": ["Spin–orbit coupling is added to the collinear state by second variation. In r²SCAN the spin moments within atomic spheres are Cr 2.53, Ni1 −0.31, Ni2 −0.24, Ni3 −0.11, Ni4 −0.26 μB. The magnetic atoms are taken to be those of Cr.", "The easy axis is c. Spins at right angles to it, along a, cost 0.139 meV per magnetic atom more, so K = 0.340 MJ/m³, to within about 0.053 from the k-points and how they are summed.", "In meV per magnetic atom, the energy along a less that along c is made of +0.143 from spin–orbit coupling in second variation with smearing, +0.025 from removing the smearing and −0.029 from the dipolar fields between the atoms (without a sample's shape). Half the change in each element's spin–orbit energy is Cr −0.008, Ni +0.152, Al +0.000. That splits what two elements cause together equally between them, and would add up to the first part if second order were exact.", "Orbital moments are means over a site's atoms, projected on orthogonalised (Löwdin) atomic orbitals, in second variation, and positive where parallel to the atom's spin.", "The dipolar part is summed over the spin density of the run without spin–orbit coupling. It leaves out each atom's field on itself, taking an atom to be all the points that lie nearest to it.", "In its projected form, r²SCAN sees the spin density only along the direction that is being tested, so a tilt of the spins away from that direction has no exchange field.", "The finest k-mesh has 2,304 points. The directions' energies are summed on it by tetrahedra, which have no smearing but converge more slowly with the k-mesh. The density, the spin and orbital moments and the elements' shares have a Gaussian smearing of 0.1 eV. The PAW data and the cutoff, of 528 eV, are the defaults of the DFT code."]}, "run_times": {"this_property": ["r²SCAN single point (12 atoms, 288 k-points, spin-polarised): 29 s on 4 vCPUs (Intel Xeon).", "NumPy and SciPy, dipolar sum over the spin density: 7 s on 4 vCPUs (Intel Xeon).", "r²SCAN single point with force-theorem magnetic anisotropy, continued from the converged state (12 atoms, 288 k-points, 2,304-point k-mesh for the non-self-consistent bands, spin-polarised): 4.8 min on 4 vCPUs (Intel Xeon).", "Together these used 22 vCPU-minutes."]}}